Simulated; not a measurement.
{"reaction": "Cd(NEt2)2 → Cd(NEt2) + NEt2", "what": "Loss of NEt2 from bis(diethylamido)cadmium as a radical, in the gas", "ligands": {"NEt2": "diethylamido"}, "about": "Each species is calculated as one uncharged molecule in vacuum, in its lowest form found, whatever its form in a real solid, liquid or vapour. Molecules are chosen to fill series, and some have never been made.", "series": ["Loss of NEt2 from M(NEt2)2 as a radical, in the gas", "Loss of X from CdX2 as a radical, in the gas"], "method": {"program": "The DFT code, in Gaussian basis sets, with all electrons and scalar relativity (X2C).", "structures": "Shapes, conformers and spins were searched with the learned potential OrbMol-v2. The lowest few of each spin were then relaxed in PBE0-D3(BJ), which also gave the harmonic vibrations. That used x2c-TZVPPall on C and H, and the energies' basis on other atoms.", "energies": "Single points on those structures, each with a search for lower electronic states, in x2c-TZVPPall (quadruple zeta from K on) with added diffuse functions, and with no counterpoise correction. Open shells are unrestricted, and so is a singlet where that lowers it. Each species has the spin that is lowest in ωB97M-V, which is the main method. ωB97M(2) is a double hybrid.", "CCSD(T)": "On restricted Hartree–Fock orbitals, in x2c-TZVPPall, plus MP2's change on going to x2c-QZVPPall with added diffuse functions. Hf to Hg instead have cc-pwCVTZ-PP and cc-pwCVQZ-PP, with core potentials. The valence is correlated, with any shells just under it, and the rest is frozen. It isn't extrapolated to a complete basis. Where CCSD(T)'s reference wasn't Hartree–Fock's lowest determinant, both runs of MP2 kept that reference, by maximum overlap. ", "thermal_terms": "An ideal gas at 1 bar, of rigid rotors with PBE0-D3(BJ)'s unscaled harmonic vibrations. The entropy of modes under about 100 cm⁻¹ is damped by Grimme's formula. Only one conformer counts, so entropies and free energies of floppy molecules are rough. All the methods share these terms, and the spin–orbit shift.", "charges_and_bond_orders": "Intrinsic charges and spin populations come from the DFT code's own form of intrinsic atomic orbitals, and bond orders are Wiberg–Mayer indices in similar orbitals.", "spin_orbit_coupling": "Its shift is that of self-consistent two-component PBE0, in a triple-zeta basis with spin–orbit core potentials on heavy atoms. A light degenerate radical has its first-order lowering instead, and a free F, Cl or Br atom has its hydride's shift plus that lowering (an atom's from the DFT code's built-in PBE atom)."}, "check_against_measurements": "This reaction counts as unchecked, as the check had too few cases like it. On 36 measured main-group bond enthalpies (nearly all to H, halogens or alkyls, and none of them to Ga or In), ωB97M-V is off by a mean of 10 kJ/mol (3.1%), and passes the marks that were set beforehand.", "check_of_the_search": "Of 139 random reactions that were searched again, with 2.5 times the effort and other random starts, 0 of 263 species and 2 of 32 saddles came out over 4 kJ/mol lower. The largest fall in a barrier was 41 kJ/mol (13%). The reaction enthalpies moved by a mean of 0.1 kJ/mol (0.04%). That leaves out 1 whose repeat hadn't ended.", "doubts": ["Some of these results are doubtful; see the notes after them."], "products_less_reactants": {"enthalpy_at_298_K_kJ_per_mol": {"ωB97M-V": 239.9, "PBE0-D3(BJ)": 214.2, "r²SCAN-D4": 201.0, "ωB97M(2)": 242.8, "CCSD(T)": 240.7}, "agreement": "The 5 values agree on its sign. They span 42 kJ/mol, or 17% of ωB97M-V's.", "its_parts_kJ_per_mol": {"ωB97M-V electronic energy": 250.4, "spin–orbit shift": 0.3, "PBE0-D3(BJ) zero-point energy": -11.0, "heating to 298 K": 0.2}, "PBE0-D3(BJ)_entropy_at_298_K_J_per_mol_K": 190, "ωB97M-V_Gibbs_energy_at_1_bar_kJ_per_mol": {"298 K": 183, "500 K": 142, "700 K": 101}, "D3(BJ)_dispersion's_part_of_PBE0's_value_kJ_per_mol": 17.5}, "the_broken_bond_in_PBE0-D3(BJ)": {"ligand": "NEt2", "distances_Å": {"Cd–N": 2.005}, "bond_order": 0.52, "relaxed_force_constant_N_per_m": 245, "ligand's_intrinsic_charge_e": -0.64, "ligand's_Bader_charge_e": -0.5, "electronic_energy_to_part_the_unrelaxed_fragments_kJ_per_mol": 239, "their_relaxation_afterwards_kJ_per_mol": {"the rest": -14, "the ligand": -2}}, "ceilings_on_the_rate": {"method": "A rough ceiling, as no path was searched: the equilibrium constant, times the rate at which the two products would rejoin if every collision of hard spheres 5 Å across did so, and at most kT/h. A barrier to rejoining, a change of spin or the need to line up makes the real rate lower, perhaps by powers of ten. It's the forward rate alone, in the high-pressure limit, so a small molecule at a reactor's pressure can be far slower, and a surface far faster. The rates aren't checked against measurements, and an error of 10 kJ/mol changes one 8-fold at 300 °C. The methods share their entropies, whose error can be tenfold too, and isn't in the spread.", "200 °C": {"log10_of_the_rate_per_s": {"ωB97M-V": -6.6, "PBE0-D3(BJ)": -3.7, "r²SCAN-D4": -2.3, "ωB97M(2)": -6.9, "CCSD(T)": -6.6}, "spread_across_methods_in_powers_of_ten": 4.6, "in_ωB97M-V": {"set_by": "the products' parting", "ΔH_kJ_per_mol": 239, "log10_of_the_prefactor_of_exp(−ΔH/RT)_per_s": 19.8}}, "300 °C": {"log10_of_the_rate_per_s": {"ωB97M-V": -1.9, "PBE0-D3(BJ)": 0.4, "r²SCAN-D4": 1.7, "ωB97M(2)": -2.2, "CCSD(T)": -2.0}, "spread_across_methods_in_powers_of_ten": 3.8, "in_ωB97M-V": {"set_by": "the products' parting", "ΔH_kJ_per_mol": 238, "log10_of_the_prefactor_of_exp(−ΔH/RT)_per_s": 19.8}}, "400 °C": {"log10_of_the_rate_per_s": {"ωB97M-V": 1.4, "PBE0-D3(BJ)": 3.4, "r²SCAN-D4": 4.4, "ωB97M(2)": 1.2, "CCSD(T)": 1.3}, "spread_across_methods_in_powers_of_ten": 3.2, "in_ωB97M-V": {"set_by": "the products' parting", "ΔH_kJ_per_mol": 237, "log10_of_the_prefactor_of_exp(−ΔH/RT)_per_s": 19.7}}}, "species": [{"species": "Cd(NEt2)2", "name": "bis(diethylamido)cadmium", "formula": "C8H20CdN2", "spin": "singlet", "starts_relaxed": {"by the learned potential": 60, "by DFT, until clearly higher": 1}, "in_PBE0-D3(BJ)": {"bonds_to_the_centre": [{"ligand": "NEt2", "count": 2, "distances_Å": {"Cd–N": 2.005}, "bond_order": 0.52, "relaxed_force_constant_N_per_m": 245, "ligand's_intrinsic_charge_e": -0.64}], "angles_degrees": {"N–Cd–N": [175]}, "centre's_charge_e": {"intrinsic": 1.28, "Bader": 1.01}, "dipole_moment_D": 0.31, "highest_filled_level_eV": -5.34, "orbital_gap_eV": 5.02, "zero_point_energy_kJ_per_mol": 721.2, "entropy_at_298_K_J_per_mol_K": 540, "strongest_harmonic_infrared_bands_[cm⁻¹,km/mol]": [[1225, 184], [2917, 510], [2947, 368], [3090, 131], [3124, 144]], "atoms_Å": "Cd 0.000 0.000 0.000; C 0.191 1.821 2.566; C -0.810 0.716 2.826; N -0.773 -0.312 1.823; C -1.701 -1.378 2.077; C -1.663 -2.452 1.011; H 1.206 1.420 2.507; H -0.029 2.341 1.627; H 0.170 2.568 3.361; H -0.595 0.274 3.813; H -1.818 1.160 2.916; H -2.736 -1.000 2.165; H -1.474 -1.842 3.052; H -2.344 -3.270 1.250; H -1.965 -2.053 0.037; H -0.657 -2.869 0.914; C 3.032 -0.261 -0.744; C 2.281 0.228 -1.963; N 0.855 0.149 -1.807; C 0.136 0.622 -2.957; C -1.364 0.508 -2.796; H 2.755 -1.291 -0.503; H 2.819 0.366 0.129; H 4.110 -0.233 -0.905; H 2.606 1.260 -2.191; H 2.592 -0.376 -2.833; H 0.438 0.039 -3.843; H 0.392 1.671 -3.193; H -1.722 1.133 -1.970; H -1.656 -0.527 -2.596; H -1.885 0.836 -3.697"}}, {"species": "Cd(NEt2)", "name": "(diethylamido)cadmium", "formula": "C4H10CdN", "spin": "doublet", "⟨S²⟩_in_ωB97M-V": 0.767, "starts_relaxed": {"by the learned potential": 32, "by DFT, until clearly higher": 4}, "in_PBE0-D3(BJ)": {"bonds_to_the_centre": [{"ligand": "NEt2", "count": 1, "distances_Å": {"Cd–N": 2.234}, "bond_order": 0.51, "relaxed_force_constant_N_per_m": 37, "ligand's_intrinsic_charge_e": -0.46}], "centre's_charge_e": {"intrinsic": 0.46, "Bader": 0.33}, "centre's_intrinsic_spin_population": 0.44, "dipole_moment_D": 0.75, "highest_filled_level_eV": -5.27, "orbital_gap_eV": 2.65, "zero_point_energy_kJ_per_mol": 357.6, "entropy_at_298_K_J_per_mol_K": 394, "strongest_harmonic_infrared_bands_[cm⁻¹,km/mol]": [[1375, 92], [2936, 238], [2962, 93], [3102, 69], [3132, 39]], "atoms_Å": "Cd 0.000 0.000 0.000; C 0.288 -2.786 1.783; C 1.307 -2.731 0.665; N 1.718 -1.385 0.348; C 2.684 -1.375 -0.723; C 3.135 0.021 -1.093; H -0.665 -2.341 1.479; H 0.650 -2.243 2.658; H 0.086 -3.818 2.076; H 2.208 -3.281 0.984; H 0.932 -3.281 -0.215; H 3.560 -1.948 -0.377; H 2.330 -1.908 -1.622; H 3.487 0.556 -0.209; H 3.946 -0.012 -1.822; H 2.320 0.601 -1.538"}}, {"species": "NEt2", "name": "diethylaminyl radical", "formula": "C4H10N", "smiles": "CC[N]CC", "spin": "doublet", "⟨S²⟩_in_ωB97M-V": 0.754}], "notes_on_the_results": {"doubts": ["CCSD(T) is unsure for Cd(NEt2), whose T1 diagnostic is 0.049.", "The DFT code warned of Cd(NEt2) in CCSD(T) (reference not lowest), so that method's value is less sure."]}, "run_times": ["search over shapes, conformers and spins, with the learned potential OrbMol-v2, 3 runs (15 to 31 atoms): 29 to 425 s each on 4 vCPUs (AMD EPYC, Intel Xeon).", "PBE0-D3(BJ) relaxations and vibrations, in the DFT code (31 atoms): 241 s on 16 vCPUs (AMD EPYC).", "single points in four functionals, with PBE0's charges and bond orders, in the DFT code (31 atoms): 138 s on 16 vCPUs (AMD EPYC).", "PBE0-D3(BJ) relaxations and vibrations, in the DFT code (16 atoms): 329 s on 8 vCPUs (AMD EPYC).", "single points in four functionals, with PBE0's charges and bond orders, in the DFT code (16 atoms): 169 s on 8 vCPUs (AMD EPYC).", "PBE0-D3(BJ) relaxations and vibrations, in the DFT code (15 atoms): 48 s on 4 vCPUs (AMD EPYC).", "single points in four functionals, with PBE0's charges and bond orders, in the DFT code (15 atoms): 64 s on 4 vCPUs (AMD EPYC).", "PBE0 single points without and with spin–orbit coupling, in the DFT code (31 atoms): 46 s on 8 vCPUs (AMD EPYC).", "CCSD(T) in a triple-zeta basis, and MP2 in a quadruple-zeta one, in the DFT code (31 atoms): 53 s on one H200.", "PBE0 single points without and with spin–orbit coupling, in the DFT code, 2 runs (15 to 16 atoms): 57 to 132 s each on 4 vCPUs (AMD EPYC).", "CCSD(T) in a triple-zeta basis, and MP2 in a quadruple-zeta one, in the DFT code, in which at least one calculation stopped for want of memory, 2 runs (16 atoms): 98 to 168 s each on 16 vCPUs (AMD EPYC).", "CCSD(T) in a triple-zeta basis, and MP2 in a quadruple-zeta one, in the DFT code, 2 runs (16 atoms): 2,187 to 4,730 s each on 32 vCPUs (AMD EPYC, Intel Xeon).", "CCSD(T) in a triple-zeta basis, and MP2 in a quadruple-zeta one, in the DFT code (15 atoms): 129 s on 16 vCPUs (AMD EPYC).", "PBE0-D3(BJ) single points of the two unrelaxed fragments, in the DFT code (16 atoms): 13 s on 8 vCPUs (AMD EPYC)."]}